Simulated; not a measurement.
{"material": "amorphous Sc₁O₁.₀₉N₀.₂₇ on Si", "family": "amorphous insulators on silicon, germanium and other cubic channels", "design": {"channel": "Si", "host": "Sc", "guest": null, "share": 0.4, "nitrogen": 0.2}, "what": "one periodic stack of amorphous Sc₁O₁.₀₉N₀.₂₇ and Si(001), with two interfaces", "formula": "Sc51N17O67Si88", "method": "A stack is periodic, with two abrupt interfaces on Si(001), and has no native oxide, interlayer, hydrogen or fixed charge. The insulator has just enough extra anions to take the electrons of the faces' cut bonds. The insulator was melted and quenched between the faces by the learned potential PET-MAD, with every mass set to 25 u, under restraints that keep the channel whole, its back bonds free of anions, the anions apart and the film unpolarised. Then r²SCAN relaxed it for up to about eight steps at one k-point, with the channel's inner planes held, and lined up the two sides by the potentials at their atoms. The insulator's edges are medians over 6 cells of the glass alone, which PET-MAD quenched and r²SCAN relaxed. They are from PBE0 with 1/ε∞ of exact exchange, in one snapshot of PET-MAD's zero-point and 300 K vibrations. The channel's edges are HSE06's at r²SCAN's lattice, with the valence edge raised as spin–orbit coupling raises r²SCAN's. The code is our DFT code, but for the channel's lattice and spin–orbit shift and the glass's ε∞, which are VASP's.", "check_against_measurements": {"summary": "This method failed its check, against internal photoemission from one group on 12 channels and photoemission from seven groups on silicon. Between channels, a change in the insulator's conduction edge over the channel's valence edge was 0.68 eV off (root mean square), where 0.5 was allowed and predicting no change gives 0.70. A change of insulator was 0.69 eV off for electrons, against 0.64, and 0.87 for holes, against 0.92. Without silica, both were about twice as far off as predicting no change. Against internal photoemission, the conduction edges of insulators other than silica lay 0.5 eV too low on silicon, on average, and 0.5 eV too high on germanium. Barriers for holes were 0.7 eV too high on average, and Al₂O₃'s and HfO₂'s on silicon 0.9 to 2.3 eV too high. Nine of the alloy channels weren't compared, SiGe among them. The channel's gap, which the barrier for electrons subtracts, is unchecked, as are the density, the permittivity and the bonds.", "properties": {}}, "caveats": ["The potential feels no long-range field, and it sets where the ions near the interface end up, and so the interface's dipole. Melting eight pairs again in r²SCAN moved their mean barriers by up to 0.7 eV, and the standard errors leave that out.", "A stack has a gap if r²SCAN gives it over 0.3 eV at its one k-point. The others are averaged in, and the mean is unsound if they are the majority.", "By our own rule, a cell is partly crystallised if its cations' strongest Bragg peak is over half a perfect crystal's. Glassy ones have 0.15 to 0.4 of it, and some lie between.", "The hybrid's gaps of these glasses can miss those of real films by about 2 eV either way. Silica's is 9.9 eV against a measured 8.9 (Afanas'ev and Stesmans, 2000)."], "against_photoemission": "This very pair wasn't compared. In the check's Sc₂O₃ on Si, the insulator's conduction edge over the channel's valence edge is 0.33 eV below one group's measured value, and the barrier for holes is 0.51 eV above what follows from that group's gap of the insulator. Nitrogen moves the valence edge, and this design may miss by another amount.", "this_stack": {"electron_barrier_ev": 1.391, "hole_barrier_ev": 1.751, "r2scan_gap_at_one_k_point_ev": 0.949}, "mean_of_all_stacks": {"electron_barrier_ev": 1.102, "hole_barrier_ev": 2.039, "percent_with_a_gap": 90.0}, "partly_crystallised": false, "strongest_bragg_peak_of_the_cations": 0.32, "mean_atom_of_the_channel_faces": {"bonds_to_insulator_anions": 1.938, "bonds_to_insulator_cations": 0.0, "bonds_along_the_face": 0.0, "share_with_under_four_bonds": 0.062}, "largest_force_left_ev_angstrom": 0.073, "quench_ps": 13.8, "structure_from_learned_potential": {"lattice_angstrom": [[10.88, 0.0, 0.0], [0.0, 10.88, 0.0], [0.0, 0.0, 30.401]], "sites_fractional": [["Si", 0.9756, 0.9888, 0.4545], ["Si", 0.2713, 0.2548, 0.4461], ["Si", 0.0033, 0.5382, 0.4428], ["Si", 0.2268, 0.7283, 0.4461], ["Si", 0.5353, 0.0246, 0.4524], ["Si", 0.7281, 0.2447, 0.4505], ["Si", 0.4667, 0.4751, 0.4493], ["Si", 0.7657, 0.7765, 0.445], ["Si", 0.1186, 0.3743, 0.4074], ["Si", 0.3864, 0.1223, 0.4025], ["Si", 0.12, 0.8814, 0.4061], ["Si", 0.3689, 0.6198, 0.4025], ["Si", 0.6175, 0.3762, 0.4033], ["Si", 0.872, 0.1308, 0.407], ["Si", 0.6252, 0.8839, 0.4021], ["Si", 0.8703, 0.6397, 0.3969], ["Si", 0.9992, 0.2494, 0.3602], ["Si", 0.2513, 0.0005, 0.3597], ["Si", 0.0047, 0.7585, 0.3563], ["Si", 0.244, 0.4947, 0.3585], ["Si", 0.5013, 0.2504, 0.3568], ["Si", 0.7534, 0.0051, 0.3584], ["Si", 0.4996, 0.7499, 0.3595], ["Si", 0.7463, 0.4998, 0.358], ["Si", 0.125, 0.125, 0.3131], ["Si", 0.375, 0.375, 0.3131], ["Si", 0.125, 0.625, 0.3131], ["Si", 0.375, 0.875, 0.3131], ["Si", 0.625, 0.125, 0.3131], ["Si", 0.875, 0.375, 0.3131], ["Si", 0.625, 0.625, 0.3131], ["Si", 0.875, 0.875, 0.3131], ["Si", 0.0, 0.0, 0.2684], ["Si", 0.25, 0.25, 0.2684], ["Si", 0.0, 0.5, 0.2684], ["Si", 0.25, 0.75, 0.2684], ["Si", 0.5, 0.0, 0.2684], ["Si", 0.75, 0.25, 0.2684], ["Si", 0.5, 0.5, 0.2684], ["Si", 0.75, 0.75, 0.2684], ["Si", 0.125, 0.375, 0.2237], ["Si", 0.375, 0.125, 0.2237], ["Si", 0.125, 0.875, 0.2237], ["Si", 0.375, 0.625, 0.2237], ["Si", 0.625, 0.375, 0.2237], ["Si", 0.875, 0.125, 0.2237], ["Si", 0.625, 0.875, 0.2237], ["Si", 0.875, 0.625, 0.2237], ["Si", 0.0, 0.25, 0.1789], ["Si", 0.25, 0.0, 0.1789], ["Si", 0.0, 0.75, 0.1789], ["Si", 0.25, 0.5, 0.1789], ["Si", 0.5, 0.25, 0.1789], ["Si", 0.75, 0.0, 0.1789], ["Si", 0.5, 0.75, 0.1789], ["Si", 0.75, 0.5, 0.1789], ["Si", 0.125, 0.125, 0.1342], ["Si", 0.375, 0.375, 0.1342], ["Si", 0.125, 0.625, 0.1342], ["Si", 0.375, 0.875, 0.1342], ["Si", 0.625, 0.125, 0.1342], ["Si", 0.875, 0.375, 0.1342], ["Si", 0.625, 0.625, 0.1342], ["Si", 0.875, 0.875, 0.1342], ["Si", 0.9946, 0.0011, 0.0874], ["Si", 0.2505, 0.2536, 0.0903], ["Si", 0.0005, 0.4993, 0.0863], ["Si", 0.2512, 0.7514, 0.0876], ["Si", 0.5041, 0.9939, 0.0894], ["Si", 0.7475, 0.2533, 0.0861], ["Si", 0.5002, 0.4997, 0.0877], ["Si", 0.7586, 0.7462, 0.0868], ["Si", 0.1335, 0.3764, 0.0417], ["Si", 0.3746, 0.1228, 0.0497], ["Si", 0.115, 0.8697, 0.0434], ["Si", 0.3878, 0.6347, 0.0414], ["Si", 0.6105, 0.3677, 0.0399], ["Si", 0.8845, 0.1368, 0.0385], ["Si", 0.6312, 0.8684, 0.0416], ["Si", 0.8784, 0.6212, 0.0369], ["Si", 0.0459, 0.2305, 0.992], ["Si", 0.2359, 0.0129, 0.0076], ["Si", 0.029, 0.7281, 0.9894], ["Si", 0.2483, 0.5223, 0.9995], ["Si", 0.4903, 0.2182, 0.9941], ["Si", 0.7124, 0.0435, 0.0087], ["Si", 0.5389, 0.725, 0.9903], ["Si", 0.7319, 0.5006, 0.9966], ["N", 0.6359, 0.1329, 0.4708], ["N", 0.7043, 0.7193, 0.4925], ["O", 0.0588, 0.0512, 0.7089], ["O", 0.6269, 0.6027, 0.9762], ["Sc", 0.6072, 0.1751, 0.9101], ["Sc", 0.2282, 0.2044, 0.9251], ["Sc", 0.1973, 0.6565, 0.9108], ["O", 0.4069, 0.2337, 0.6561], ["Sc", 0.4058, 0.7092, 0.8418], ["Sc", 0.0641, 0.5511, 0.5335], ["Sc", 0.4505, 0.5904, 0.7445], ["O", 0.2364, 0.0208, 0.5649], ["Sc", 0.3925, 0.395, 0.5423], ["Sc", 0.867, 0.3331, 0.5574], ["Sc", 0.9189, 0.7753, 0.8731], ["N", 0.0907, 0.4782, 0.7836], ["O", 0.3639, 0.9981, 0.7159], ["Sc", 0.505, 0.7405, 0.5024], ["N", 0.5817, 0.3673, 0.8791], ["O", 0.9623, 0.2669, 0.7396], ["Sc", 0.7146, 0.5194, 0.5015], ["O", 0.8787, 0.694, 0.8043], ["N", 0.4838, 0.9565, 0.5003], ["Sc", 0.9257, 0.375, 0.798], ["Sc", 0.4091, 0.1732, 0.732], ["Sc", 0.7207, 0.5884, 0.8069], ["Sc", 0.7371, 0.1146, 0.743], ["O", 0.0414, 0.7314, 0.649], ["O", 0.8321, 0.4618, 0.8567], ["O", 0.5873, 0.6603, 0.855], ["Sc", 0.6105, 0.1047, 0.5398], ["O", 0.223, 0.2257, 0.7632], ["O", 0.7796, 0.7, 0.9053], ["Sc", 0.8354, 0.8055, 0.5369], ["O", 0.28, 0.3146, 0.8635], ["O", 0.7485, 0.4833, 0.5626], ["Sc", 0.903, 0.3087, 0.895], ["O", 0.0402, 0.2916, 0.9413], ["O", 0.2971, 0.4964, 0.9496], ["O", 0.5172, 0.7897, 0.9424], ["Sc", 0.2983, 0.9802, 0.5052], ["Sc", 0.7014, 0.5192, 0.9004], ["Sc", 0.6805, 0.4071, 0.7077], ["O", 0.313, 0.5589, 0.8692], ["Sc", 0.4121, 0.878, 0.6686], ["Sc", 0.1567, 0.9172, 0.8609], ["O", 0.7829, 0.5712, 0.6628], ["Sc", 0.6463, 0.8167, 0.8898], ["O", 0.0964, 0.7241, 0.853], ["O", 0.473, 0.2285, 0.5526], ["O", 0.6388, 0.6848, 0.7597], ["O", 0.3124, 0.4567, 0.724], ["N", 0.6151, 0.1263, 0.9788], ["Sc", 0.0704, 0.6665, 0.788], ["O", 0.4201, 0.8706, 0.8092], ["N", 0.279, 0.7934, 0.6282], ["O", 0.9205, 0.5394, 0.488], ["O", 0.1222, 0.6245, 0.4633], ["O", 0.2437, 0.5347, 0.551], ["Sc", 0.685, 0.7028, 0.6955], ["Sc", 0.6136, 0.8542, 0.596], ["Sc", 0.6431, 0.5124, 0.6172], ["N", 0.5154, 0.5323, 0.4981], ["Sc", 0.2836, 0.1606, 0.8248], ["O", 0.7439, 0.4301, 0.7725], ["O", 0.7422, 0.9542, 0.5595], ["O", 0.7606, 0.7306, 0.5914], ["O", 0.5809, 0.8099, 0.6571], ["O", 0.2991, 0.8011, 0.8907], ["O", 0.3634, 0.3662, 0.4672], ["O", 0.0232, 0.7555, 0.9364], ["O", 0.8874, 0.0127, 0.776], ["O", 0.523, 0.0289, 0.6086], ["Sc", 0.4034, 0.9419, 0.9185], ["O", 0.1836, 0.9972, 0.802], ["N", 0.4139, 0.2441, 0.9449], ["Sc", 0.621, 0.1837, 0.6523], ["O", 0.8306, 0.8099, 0.7111], ["O", 0.4705, 0.4653, 0.7942], ["N", 0.5961, 0.2373, 0.7188], ["O", 0.0059, 0.7338, 0.557], ["N", 0.4501, 0.1659, 0.7988], ["Sc", 0.0457, 0.1115, 0.7723], ["Sc", 0.4018, 0.4244, 0.6654], ["Sc", 0.9783, 0.1847, 0.6767], ["O", 0.3706, 0.7468, 0.7121], ["Sc", 0.3678, 0.1458, 0.5982], ["O", 0.7568, 0.8874, 0.8423], ["O", 0.9818, 0.2068, 0.5946], ["O", 0.237, 0.1629, 0.4869], ["Sc", 0.8511, 0.0691, 0.6037], ["N", 0.5458, 0.5323, 0.688], ["O", 0.2536, 0.5313, 0.6414], ["Sc", 0.1088, 0.1835, 0.5411], ["O", 0.2487, 0.2838, 0.5764], ["O", 0.263, 0.0587, 0.886], ["O", 0.1455, 0.628, 0.9828], ["Sc", 0.1408, 0.3996, 0.6117], ["O", 0.7871, 0.4378, 0.9514], ["O", 0.9928, 0.9582, 0.6247], ["Sc", 0.1453, 0.3674, 0.7318], ["N", 0.1514, 0.1196, 0.98], ["Sc", 0.2886, 0.8654, 0.76], ["Sc", 0.2807, 0.4703, 0.8112], ["Sc", 0.5536, 0.0124, 0.8155], ["O", 0.7002, 0.1599, 0.8102], ["O", 0.6758, 0.3528, 0.6416], ["O", 0.2964, 0.7887, 0.489], ["Sc", 0.116, 0.8532, 0.5985], ["O", 0.7924, 0.1691, 0.9008], ["O", 0.3024, 0.6539, 0.7899], ["O", 0.0242, 0.0373, 0.5017], ["O", 0.0403, 0.3474, 0.5263], ["O", 0.9899, 0.4936, 0.592], ["Sc", 0.8486, 0.074, 0.8459], ["N", 0.9702, 0.2261, 0.8355], ["O", 0.7765, 0.3357, 0.4899], ["Sc", 0.4082, 0.4025, 0.9028], ["O", 0.876, 0.8729, 0.4664], ["N", 0.1199, 0.7796, 0.7353], ["O", 0.1046, 0.3257, 0.6682], ["Sc", 0.3458, 0.6379, 0.5936], ["O", 0.4927, 0.7392, 0.5657], ["O", 0.3242, 0.9363, 0.9751], ["N", 0.5563, 0.0019, 0.8851], ["O", 0.9834, 0.9491, 0.8696], ["O", 0.4617, 0.4816, 0.5974], ["O", 0.7442, 0.1959, 0.5699], ["Sc", 0.9948, 0.8777, 0.6949], ["Sc", 0.7849, 0.8528, 0.7754], ["Sc", 0.2055, 0.6867, 0.6816], ["O", 0.6453, 0.9643, 0.7571], ["Sc", 0.9059, 0.641, 0.6193], ["Sc", 0.58, 0.3111, 0.8106], ["N", 0.797, 0.1149, 0.6672]]}, "structure_after_r2scan": {"lattice_angstrom": [[10.88, 0.0, 0.0], [0.0, 10.88, 0.0], [0.0, 0.0, 30.401]], "sites_fractional": [["Si", 0.976, 0.9847, 0.4553], ["Si", 0.2718, 0.2539, 0.4468], ["Si", 0.0031, 0.5355, 0.4437], ["Si", 0.226, 0.7259, 0.4475], ["Si", 0.5355, 0.0218, 0.4536], ["Si", 0.7283, 0.2416, 0.4518], ["Si", 0.4669, 0.4743, 0.4506], ["Si", 0.7661, 0.7736, 0.4462], ["Si", 0.118, 0.3721, 0.4082], ["Si", 0.3863, 0.1208, 0.4035], ["Si", 0.1206, 0.8797, 0.407], ["Si", 0.3684, 0.619, 0.4034], ["Si", 0.6179, 0.375, 0.4046], ["Si", 0.8725, 0.1289, 0.4082], ["Si", 0.6257, 0.8825, 0.4032], ["Si", 0.8703, 0.6375, 0.3978], ["Si", 0.9985, 0.2479, 0.3603], ["Si", 0.2511, 0.0, 0.3599], ["Si", 0.004, 0.7574, 0.3567], ["Si", 0.2433, 0.4938, 0.3589], ["Si", 0.5014, 0.2496, 0.3572], ["Si", 0.7535, 0.0045, 0.3587], ["Si", 0.4994, 0.7493, 0.3598], ["Si", 0.7457, 0.4988, 0.3584], ["Si", 0.125, 0.125, 0.3131], ["Si", 0.375, 0.375, 0.3131], ["Si", 0.125, 0.625, 0.3131], ["Si", 0.375, 0.875, 0.3131], ["Si", 0.625, 0.125, 0.3131], ["Si", 0.875, 0.375, 0.3131], ["Si", 0.625, 0.625, 0.3131], ["Si", 0.875, 0.875, 0.3131], ["Si", 0.0, 0.0, 0.2684], ["Si", 0.25, 0.25, 0.2684], ["Si", 0.0, 0.5, 0.2684], ["Si", 0.25, 0.75, 0.2684], ["Si", 0.5, 0.0, 0.2684], ["Si", 0.75, 0.25, 0.2684], ["Si", 0.5, 0.5, 0.2684], ["Si", 0.75, 0.75, 0.2684], ["Si", 0.125, 0.375, 0.2237], ["Si", 0.375, 0.125, 0.2237], ["Si", 0.125, 0.875, 0.2237], ["Si", 0.375, 0.625, 0.2237], ["Si", 0.625, 0.375, 0.2237], ["Si", 0.875, 0.125, 0.2237], ["Si", 0.625, 0.875, 0.2237], ["Si", 0.875, 0.625, 0.2237], ["Si", 0.0, 0.25, 0.1789], ["Si", 0.25, 0.0, 0.1789], ["Si", 0.0, 0.75, 0.1789], ["Si", 0.25, 0.5, 0.1789], ["Si", 0.5, 0.25, 0.1789], ["Si", 0.75, 0.0, 0.1789], ["Si", 0.5, 0.75, 0.1789], ["Si", 0.75, 0.5, 0.1789], ["Si", 0.125, 0.125, 0.1342], ["Si", 0.375, 0.375, 0.1342], ["Si", 0.125, 0.625, 0.1342], ["Si", 0.375, 0.875, 0.1342], ["Si", 0.625, 0.125, 0.1342], ["Si", 0.875, 0.375, 0.1342], ["Si", 0.625, 0.625, 0.1342], ["Si", 0.875, 0.875, 0.1342], ["Si", 0.9956, 0.9997, 0.088], ["Si", 0.2503, 0.2529, 0.0912], ["Si", 0.0006, 0.4991, 0.0871], ["Si", 0.2504, 0.7507, 0.0883], ["Si", 0.5042, 0.9939, 0.0902], ["Si", 0.7464, 0.2521, 0.0867], ["Si", 0.5006, 0.4991, 0.0886], ["Si", 0.7578, 0.7457, 0.0873], ["Si", 0.1319, 0.3743, 0.0431], ["Si", 0.373, 0.1207, 0.0513], ["Si", 0.1138, 0.8663, 0.0439], ["Si", 0.3851, 0.6323, 0.043], ["Si", 0.607, 0.3641, 0.041], ["Si", 0.8849, 0.1356, 0.0397], ["Si", 0.6283, 0.8664, 0.0425], ["Si", 0.8765, 0.6182, 0.038], ["Si", 0.0464, 0.2281, 0.9941], ["Si", 0.2367, 0.0092, 0.0098], ["Si", 0.0274, 0.7222, 0.9916], ["Si", 0.2477, 0.5179, 0.0015], ["Si", 0.4862, 0.2141, 0.9953], ["Si", 0.7114, 0.0433, 0.0104], ["Si", 0.5344, 0.7212, 0.993], ["Si", 0.7282, 0.4977, 0.9993], ["N", 0.6356, 0.1304, 0.4723], ["N", 0.705, 0.7157, 0.4939], ["O", 0.0555, 0.0369, 0.712], ["O", 0.624, 0.601, 0.981], ["Sc", 0.6038, 0.165, 0.9109], ["Sc", 0.225, 0.1944, 0.9263], ["Sc", 0.1909, 0.6454, 0.9118], ["O", 0.3998, 0.2235, 0.6591], ["Sc", 0.3987, 0.6944, 0.8429], ["Sc", 0.0654, 0.5443, 0.5344], ["Sc", 0.4356, 0.5737, 0.7447], ["O", 0.2391, 0.0178, 0.5654], ["Sc", 0.3891, 0.3869, 0.5428], ["Sc", 0.866, 0.3294, 0.5572], ["Sc", 0.9128, 0.7619, 0.8742], ["N", 0.0818, 0.4626, 0.7872], ["O", 0.3589, 0.9839, 0.7177], ["Sc", 0.5044, 0.7368, 0.5031], ["N", 0.5771, 0.3537, 0.8797], ["O", 0.9555, 0.2517, 0.7419], ["Sc", 0.7131, 0.5151, 0.5024], ["O", 0.8752, 0.6811, 0.8068], ["N", 0.4846, 0.9526, 0.5016], ["Sc", 0.9171, 0.3587, 0.7995], ["Sc", 0.4046, 0.1585, 0.7325], ["Sc", 0.7161, 0.5781, 0.8079], ["Sc", 0.7341, 0.1, 0.7442], ["O", 0.0361, 0.7212, 0.6506], ["O", 0.8309, 0.4454, 0.8591], ["O", 0.5814, 0.6434, 0.8566], ["Sc", 0.6125, 0.1007, 0.541], ["O", 0.2226, 0.2211, 0.7655], ["O", 0.774, 0.6864, 0.9071], ["Sc", 0.8353, 0.8016, 0.538], ["O", 0.2746, 0.3011, 0.8659], ["O", 0.7452, 0.4771, 0.564], ["Sc", 0.9018, 0.2938, 0.8961], ["O", 0.0379, 0.2856, 0.9433], ["O", 0.2983, 0.4887, 0.9523], ["O", 0.5124, 0.7807, 0.9444], ["Sc", 0.2997, 0.976, 0.5052], ["Sc", 0.6984, 0.5034, 0.9007], ["Sc", 0.6705, 0.3936, 0.7093], ["O", 0.3056, 0.5452, 0.8716], ["Sc", 0.406, 0.8621, 0.6703], ["Sc", 0.1508, 0.9049, 0.8627], ["O", 0.7743, 0.5632, 0.6631], ["Sc", 0.6401, 0.8006, 0.8911], ["O", 0.0908, 0.7109, 0.8557], ["O", 0.4746, 0.2233, 0.5549], ["O", 0.6342, 0.6718, 0.7614], ["O", 0.2913, 0.4647, 0.7205], ["N", 0.6146, 0.1272, 0.9814], ["Sc", 0.0686, 0.6523, 0.7899], ["O", 0.4143, 0.8563, 0.8115], ["N", 0.274, 0.7796, 0.6301], ["O", 0.9214, 0.5317, 0.4893], ["O", 0.1205, 0.623, 0.4646], ["O", 0.2458, 0.53, 0.5481], ["Sc", 0.6779, 0.6923, 0.697], ["Sc", 0.6112, 0.848, 0.597], ["Sc", 0.6383, 0.4988, 0.6184], ["N", 0.516, 0.5289, 0.4998], ["Sc", 0.2802, 0.147, 0.826], ["O", 0.7327, 0.4165, 0.7753], ["O", 0.7426, 0.9505, 0.5616], ["O", 0.7594, 0.7279, 0.5923], ["O", 0.5748, 0.7976, 0.6578], ["O", 0.294, 0.7879, 0.8927], ["O", 0.3641, 0.3644, 0.4683], ["O", 0.0182, 0.7493, 0.9386], ["O", 0.8831, 0.999, 0.7787], ["O", 0.5252, 0.0249, 0.6102], ["Sc", 0.3976, 0.9313, 0.9193], ["O", 0.1788, 0.9852, 0.8038], ["N", 0.409, 0.2354, 0.9465], ["Sc", 0.6194, 0.1703, 0.6535], ["O", 0.8268, 0.7951, 0.713], ["O", 0.4513, 0.4431, 0.7939], ["N", 0.5926, 0.2215, 0.7214], ["O", 0.0039, 0.7264, 0.5591], ["N", 0.4461, 0.1494, 0.8003], ["Sc", 0.0405, 0.098, 0.7746], ["Sc", 0.3887, 0.4147, 0.6632], ["Sc", 0.9766, 0.1693, 0.6789], ["O", 0.3641, 0.7331, 0.7142], ["Sc", 0.3674, 0.1382, 0.5991], ["O", 0.7497, 0.8731, 0.8438], ["O", 0.9858, 0.2042, 0.5967], ["O", 0.2396, 0.1626, 0.4883], ["Sc", 0.8531, 0.0639, 0.6044], ["N", 0.5352, 0.5166, 0.6897], ["O", 0.2412, 0.518, 0.6381], ["Sc", 0.1119, 0.1749, 0.5414], ["O", 0.25, 0.2769, 0.5784], ["O", 0.2566, 0.0459, 0.8882], ["O", 0.1436, 0.622, 0.9849], ["Sc", 0.1239, 0.3779, 0.6117], ["O", 0.7789, 0.4321, 0.9542], ["O", 0.9943, 0.9537, 0.627], ["Sc", 0.1377, 0.3578, 0.7332], ["N", 0.151, 0.1172, 0.9836], ["Sc", 0.2829, 0.8526, 0.761], ["Sc", 0.2692, 0.4525, 0.8147], ["Sc", 0.5498, 0.9967, 0.8166], ["O", 0.6957, 0.1459, 0.8117], ["O", 0.6708, 0.3408, 0.6441], ["O", 0.2943, 0.7848, 0.491], ["Sc", 0.1121, 0.8417, 0.6003], ["O", 0.7888, 0.1563, 0.9026], ["O", 0.2894, 0.6408, 0.793], ["O", 0.0248, 0.0323, 0.503], ["O", 0.0464, 0.3435, 0.5296], ["O", 0.9827, 0.4859, 0.5926], ["Sc", 0.8413, 0.0593, 0.8476], ["N", 0.9668, 0.2105, 0.8374], ["O", 0.7774, 0.3299, 0.4921], ["Sc", 0.4034, 0.3924, 0.904], ["O", 0.8764, 0.8694, 0.4679], ["N", 0.1151, 0.7653, 0.7367], ["O", 0.0973, 0.3137, 0.6706], ["Sc", 0.3416, 0.6286, 0.5923], ["O", 0.4894, 0.7354, 0.5663], ["O", 0.3273, 0.9362, 0.9772], ["N", 0.5532, 0.9907, 0.8871], ["O", 0.9769, 0.9355, 0.8711], ["O", 0.4565, 0.4739, 0.5987], ["O", 0.7464, 0.1915, 0.5722], ["Sc", 0.9912, 0.8635, 0.6961], ["Sc", 0.7819, 0.839, 0.7766], ["Sc", 0.2008, 0.6667, 0.6821], ["O", 0.6422, 0.9493, 0.7586], ["Sc", 0.9, 0.6327, 0.6197], ["Sc", 0.5746, 0.2968, 0.8105], ["N", 0.7947, 0.1031, 0.6689]]}, "definitions": "The barrier for holes is the channel's valence edge less the insulator's, and that for electrons is the insulator's conduction edge less the channel's. By our own rule, the glass's valence edge passes over one filled level for every 20 anions, which in oxides usually puts it 0.2 to 0.7 eV under the highest, and with nitrogen can put it further. Its conduction edge passes over up to as many empty levels that are spread over fewer than ten atoms.", "run_times": ["r²SCAN and HSE06 on the channel's crystal in our DFT code (8 atoms): 26 s on 16 vCPUs (Intel Xeon).", "melt, quench and vibrations of the glass with PET-MAD, 6 runs (111 atoms): 2,150 to 3,052 s each on 4 vCPUs (AMD EPYC).", "r²SCAN relaxation of the glass in our DFT code, 6 runs (111 atoms): 110 to 564 s each on 16 vCPUs (AMD EPYC).", "levels of the glass in our DFT code, once with HSE06 and twice with dielectric-dependent PBE0, 6 runs (111 atoms): 247 to 531 s each on 16 vCPUs (AMD EPYC).", "melt and quench of the insulator on the channel with PET-MAD, 10 runs (223 atoms): 860 to 1,431 s each on 16 vCPUs (AMD EPYC, Intel Xeon).", "r²SCAN relaxation of the stack in our DFT code, 10 runs (223 atoms): 132 to 344 s each on 16 vCPUs (Intel Xeon)."]}